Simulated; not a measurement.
{"formula": "MgIrPt2", "space_group": "Cmmm", "property": "orbital make-up of the electronic states", "method": {"name": "r²SCAN, with Löwdin's projections of the states", "program": "our DFT code", "known_error": "In our tests on 61 crystals, our DFT code and VASP agreed within 0.05 eV on a centre and 1 point on a share nine times in ten, but another choice of orbitals often changes a share by 10 to 60% of itself, and typically moves a centre by 0.1 eV, or by 0.3 for an early metal's d and 0.7 for a metal's p."}, "notes": ["Our DFT code projects the states on free atoms' orbitals, made orthogonal by Löwdin's method, and our own script averages over energy, so counts and shares are approximate.", "A shell's centre is the mean energy of the middle 80% of its filled states, over all its element's atoms, and its marks are the means around their 10% and 90% points. Its count includes its share of the bonds, so a formally empty shell has one too.", "Energies are from the Fermi level, and states are counted down to −12 eV. A shell may have gaps between its marks, so its centre is a mean and needn't be a level. Weight in a distant band can pull a mark far out, and the centre too.", "Densities of states are of both spins, and are converged to about 5%, except beside narrow peaks and in dips. Those at the Fermi level are averaged over about 0.1 eV, so beside a steep edge they take in its tail.", "The rest of the states lies in shells that aren't named, such as most elements' outer s, or in no orbital, as between the atoms. Most metals' empty p shells aren't projected on, so their neighbours' counts and shares take in part of that weight.", "These states are calculated without spin–orbit coupling, which would split Ir 5d and Pt 5d."], "values": {"filled_shells": {"Ir 5d": {"electrons_per_atom": 8.0, "centre_eV": -3.06, "lower_mark_eV": -6.0, "upper_mark_eV": -0.6}, "Pt 5d": {"electrons_per_atom": 9.1, "centre_eV": -3.76, "lower_mark_eV": -6.0, "upper_mark_eV": -1.4}}, "states_at_the_fermi_level_per_eV_per_atom": 0.67, "mean_states_per_eV_per_atom_in_ranges_from_the_fermi_level": {"−1.5 to 0 eV": 0.77, "−0.3 to 0 eV": 0.7, "0 to 0.3 eV": 0.66, "0 to 1.5 eV": 0.47}, "shares_at_the_fermi_level_percent": {"Pt 5d": 42, "Ir 5d": 40, "the rest": 17}, "states_at_the_fermi_level_per_eV_per_atom_of_its_element": {"Ir 5d": 1.07, "Pt 5d": 0.57}}, "structure": {"cell": {"a": 5.588, "b": 7.676, "c": 2.779}, "sites": [["Mg", "2a", 0, 0, 0], ["Ir", "2b", 0.5, 0, 0], ["Pt", "4f", 0.25, 0.25, 0.5]], "relaxed_in": "r²SCAN", "starting_structure": "a calculated one from the Alexandria database"}, "ground_state": {"method": "r²SCAN", "program": "our DFT code", "energy_above_hull_meV_per_atom": 71, "magnetic_order": "none"}, "notes_on_the_results": {"notes": ["Within 1.5 eV of the Fermi level the density of states, per eV and atom and averaged over about 0.1 eV, is highest (1.11) at the lower end of that range. Within 1.5 eV of the Fermi level it is lowest (0.36) at the upper end of that range."]}, "run_times": {"this_property": ["Our DFT code, r²SCAN single point with density of states (4 atoms, 832 k-points, 5,400-point k-mesh for the density of states): 34 s on 4 vCPUs (AMD EPYC)."]}}